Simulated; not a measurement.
{"formula": "Mg4NiPd", "space_group": "P4/mmm", "property": "relaxed structure and formation energy", "method": {"name": "r²SCAN", "program": "dft", "known_error": "On alloys and other crystals with few anions or none in our tests, it missed measured formation enthalpies by 0.05 eV per atom and volumes by 1.5% on average. Its competing phases and elements may have used any of our builds. Put on one zero, their energies agreed within 0.13 meV per atom in nine of ten, but about one magnetic run in fifty ended in another state."}, "notes": ["The hull is built from a list of measured and predicted phases of these elements, in the same method. Most of those were relaxed by a learned potential and then loosely by DFT, which in a few left the potential's cell as it was.", "In our tests the cohesive energies of 22 transition metals missed by 0.4 eV per atom on average, and a compound carries its elements' errors in proportion.", "The states at the Fermi level are averaged over about 0.1 eV.", "A label such as Mg1 counts that element's sites, in the structure's order.", "The formation energy is relative to hcp Mg, ferromagnetic fcc Ni and fcc Pd (ferromagnetic in r²SCAN, unlike the real metal; the moments lower that metal by about 10 meV per Pd atom).", "Our list of phases has no other structure of this formula, so none was compared."], "caution": "Some of these results are doubtful; see the notes after them.", "values": {"formation_energy_eV_per_atom": -0.289, "energy_above_hull_meV_per_atom": 38, "cohesive_energy_eV_per_atom": 2.89, "band_gap_eV": 0.0, "states_at_fermi_level_per_eV_per_atom": 0.4, "unenhanced_sommerfeld_coefficient_mJ_per_K2_per_mol_of_atoms": 0.93, "density_g_per_cm3": 4.24, "volume_Å3_per_atom": 17.11, "magnetic_order": "none", "list_of_orders": [{"order": "parallel spins (0.3 μB on Ni)", "energy_meV_per_magnetic_atom": -4.4}, {"order": "spins opposed in all of the Ni–Ni pairs at 10.34 Å (0.3 μB on Ni)", "energy_meV_per_magnetic_atom": -4.0}, {"order": "no moments", "energy_meV_per_magnetic_atom": 0}], "dimensions_of_bonding": 3, "is_polar": false, "nearest_neighbours_Å": {"Mg–Ni": 2.65, "Mg–Pd": 2.71}, "neighbours": {"Mg1": "4 Pd at 2.71 Å and 9 Mg (1 at 3.09, 4 at 3.13 and 4 at 3.15 Å)", "Mg2": "4 Ni at 2.65 Å and 9 Mg (1 at 2.85, 4 at 3.13 and 4 at 3.15 Å)", "Ni": "8 Mg at 2.65 Å [cube]", "Pd": "8 Mg at 2.71 Å and 4 Pd at 3.15 Å [distorted cuboctahedron]"}, "shortest_distances_of_other_pairs_Å": {"Ni–Ni": 3.15}, "lowest_mixture_of_other_formulas": [{"formula": "Mg5Pd2", "space_group": "P6_3/mmc", "share_of_atoms": 0.583, "formation_energy_eV_per_atom": -0.468, "structure_is_from": "the Materials Project"}, {"formula": "Mg2Ni", "space_group": "P6_222", "share_of_atoms": 0.333, "formation_energy_eV_per_atom": -0.123, "structure_is_from": "the Materials Project"}, {"formula": "MgNi2", "space_group": "P6_3/mmc", "share_of_atoms": 0.083, "formation_energy_eV_per_atom": -0.167, "structure_is_from": "the Materials Project"}], "energy_above_that_mixture_meV_per_atom": 38}, "structure": {"cell": {"a": 3.152, "c": 10.336}, "sites": [["Mg", "2g", 0, 0, 0.3503], ["Mg", "2h", 0.5, 0.5, 0.1381], ["Ni", "1a", 0, 0, 0], ["Pd", "1d", 0.5, 0.5, 0.5]], "relaxed_in": "r²SCAN", "before_relaxation": {"source": "a calculated one from the Alexandria database", "space_group": "P4/mmm", "cell": {"a": 3.098, "c": 11.088}, "sites": [["Mg", "2g", 0, 0, 0.3518], ["Mg", "2h", 0.5, 0.5, 0.1356], ["Ni", "1a", 0, 0, 0], ["Pd", "1d", 0.5, 0.5, 0.5]]}}, "notes_on_the_results": {"notes": ["DFT reaches this structure both by itself and after a learned potential has taken the relaxation's first steps. No distortion of lower symmetry was looked for, except any that an order of spins or orbitals brings, so the crystal may be unstable against one.", "This is the lowest state found from eight collinear starts. The list's distances and energies, per Ni, are from rougher runs with fewer k-points, on the structure relaxed from parallel spins. With the two compared states relaxed and with the full k-points, the lowest of them loses its moments."]}, "run_times": {"relaxation_and_ground_state": ["The learned potential PET-OMat, first guess at the structure, which DFT may not use (6 atoms): 11 s on 4 vCPUs (AMD EPYC).", "r²SCAN single point, 14 runs: from 6 s (6 atoms, 384 k-points, light settings) to 38 s (12 atoms, 200 k-points, spin-polarised, light settings) on 4 vCPUs (AMD EPYC), summing to 3.4 min.", "r²SCAN relaxation, 2 runs (6 atoms): 19 s (144 k-points, spin-polarised, 5 steps) and 20 s (392 k-points, 6 steps) on 4 vCPUs (AMD EPYC).", "r²SCAN relaxation, 6 runs (spin-polarised): from 9 s (6 atoms, 392 k-points, 2 steps) to 14 s (12 atoms, 196 k-points, 2 steps) on 16 vCPUs (AMD EPYC), summing to 71 s.", "r²SCAN single point with band energies (6 atoms, 486 k-points, bands at 207 k-points): 15 s on 4 vCPUs (AMD EPYC).", "Together these used 37 vCPU-minutes."]}}